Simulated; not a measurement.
{"material": "amorphous Zr₀.₆Hf₀.₄O₂ on monolayer MoS₂", "family": "amorphous insulators on monolayer channels", "design": {"channel": "MoS2", "host": "Zr", "guest": "Hf", "share": 0.4, "nitrogen": 0}, "what": "one periodic stack of amorphous Zr₀.₆Hf₀.₄O₂ and monolayer MoS₂, with two interfaces", "formula": "Hf14Mo12Zr21H8O74S24", "method": "A stack is periodic, with one perfect trigonal prismatic sheet of 12 formula units between the two faces of a film of the insulator. The film was melted and quenched alone by the learned potential PET-MAD, with every mass set to 25 u, and four hydrogens on each face, which extra anions balance (two H₂O in an oxide). Restraints kept it within 21 Å, the anions apart, and each hydrogen on an anion near its face. That potential, with D3's dispersion, laid the sheet on the film and set the stack's height. Then r²SCAN+rVV10 relaxed its atoms for up to about eight steps at Γ, and r²SCAN at one other k-point lined up the sheet and the film's middle by the potentials at their atoms. The insulator's edges are medians over 6 cells of the glass alone, which PET-MAD quenched and r²SCAN relaxed. They are from PBE0 with 1/ε∞ of exact exchange, in one snapshot of PET-MAD's zero-point and 300 K vibrations. The sheet is cut from the 2H crystal, as r²SCAN+rVV10 relaxes that. Its edges are the free sheet's in HSE06, each moved as spin–orbit coupling moves r²SCAN's. The code is our DFT code, but for the crystal, the spin–orbit shifts and the glass's ε∞, which are VASP's.", "check_against_measurements": {"summary": "This method failed its check, against 20 barriers for holes by photoemission on MoS₂ and WS₂ of one or more layers. A change of insulator was 1.31 eV off (root mean square), where 0.5 was allowed and predicting no change gives 1.28. The values were 1.0 eV off, and the worst, one each of TiO₂ and ZnO, 2.5 eV. Three changes of channel on silica were 0.95 eV off, against 0.57. Six conduction edges by internal photoemission were from 0.4 eV too low to 1.4 eV too high. These figures are from before hydrogen was tethered to the anions in the melt. The channel's gap, which the barrier for electrons subtracts, is unchecked, as are the density, the permittivity and the bonds.", "properties": {}}, "caveats": ["The barriers rest on the dipoles of the film's faces, which the potential and the assumed amount of hydrogen set, and the standard errors leave that out. The potential feels no long-range field, and nothing keeps a film unpolarised. So a stack's barriers are for the film's middle, between faces whose own can differ by 2 eV. An insulator that is grown on a sheet may meet it quite differently, and its screening of the sheet's gap isn't included.", "A stack has a gap if r²SCAN gives it over 0.3 eV at its one k-point. The others are averaged in, and the mean is unsound if they are the majority.", "By our own rule, a cell is partly crystallised if its cations' strongest Bragg peak is over half a perfect crystal's. Glassy ones have 0.15 to 0.4 of it, and some lie between.", "The hybrid's gaps of these glasses can miss those of real films by about 2 eV either way. Silica's is 9.9 eV against a measured 8.9 (Afanas'ev and Stesmans, 2000).", "The quick quench leaves defects in some films, such as molecules of water, or silicon with under four anions."], "against_photoemission": "This very pair wasn't compared. In the check's ZrO₂ on monolayer MoS₂, the barrier for holes is 1.51 eV below one group's measured value. In the check's ZrO₂ on multilayer MoS₂, the barrier for holes is 0.23 eV above one group's measured value. Those two groups' measurements conflict by about 1.7 eV, once the calculated change with thickness is allowed for. This design may miss by another amount.", "this_stack": {"electron_barrier_ev": 2.017, "hole_barrier_ev": 1.527, "r2scan_gap_at_one_k_point_ev": 2.093}, "mean_of_all_stacks": {"electron_barrier_ev": 2.034, "hole_barrier_ev": 1.511, "percent_with_a_gap": 100.0}, "partly_crystallised": false, "strongest_bragg_peak_of_the_cations": 0.349, "closest_pair_across_without_hydrogen": {"atoms": "S–O", "angstrom": 2.88}, "hydrogens_on_no_anion": 0, "oxygens_with_two_or_more_hydrogens": 1, "quench_ps": 13.8, "structure_from_learned_potential": {"lattice_angstrom": [[11.0, 0.0, 0.0], [-5.5, 9.526, 0.0], [0.0, 0.0, 22.061]], "sites_fractional": [["Mo", 0.2027, 0.6588, 0.0827], ["S", 0.8703, 0.3238, 0.0136], ["S", 0.8687, 0.3262, 0.1536], ["Mo", 0.3684, 0.9914, 0.0833], ["S", 0.036, 0.6586, 0.012], ["S", 0.0364, 0.6586, 0.152], ["Mo", 0.203, 0.1581, 0.084], ["S", 0.8686, 0.8255, 0.0118], ["S", 0.8681, 0.8262, 0.1523], ["Mo", 0.3682, 0.4922, 0.083], ["S", 0.0388, 0.1587, 0.0139], ["S", 0.0362, 0.1583, 0.1544], ["Mo", 0.5348, 0.8249, 0.0825], ["S", 0.2004, 0.4911, 0.013], ["S", 0.2028, 0.4933, 0.1539], ["Mo", 0.5357, 0.3255, 0.083], ["S", 0.2031, 0.993, 0.0127], ["S", 0.2014, 0.9908, 0.1539], ["Mo", 0.7012, 0.6587, 0.0824], ["S", 0.3684, 0.3244, 0.0129], ["S", 0.3698, 0.3265, 0.1536], ["Mo", 0.8704, 0.9927, 0.0831], ["S", 0.5346, 0.6584, 0.0121], ["S", 0.5348, 0.6591, 0.153], ["Mo", 0.7017, 0.1582, 0.0836], ["S", 0.3685, 0.8255, 0.0122], ["S", 0.3689, 0.8249, 0.1534], ["Mo", 0.8686, 0.4923, 0.0824], ["S", 0.5348, 0.1579, 0.0132], ["S", 0.5353, 0.1591, 0.1539], ["Mo", 0.0357, 0.8255, 0.0824], ["S", 0.7019, 0.4923, 0.0121], ["S", 0.7021, 0.4929, 0.153], ["Mo", 0.0368, 0.3249, 0.084], ["S", 0.7049, 0.9931, 0.0132], ["S", 0.702, 0.9914, 0.1534], ["O", 0.6442, 0.0057, 0.3395], ["O", 0.6732, 0.6358, 0.6365], ["Zr", 0.4608, 0.278, 0.3762], ["O", 0.3308, 0.0765, 0.5577], ["Zr", 0.8345, 0.0866, 0.3763], ["O", 0.0301, 0.2575, 0.3485], ["O", 0.3784, 0.6969, 0.7962], ["Zr", 0.5557, 0.8707, 0.831], ["Zr", 0.4524, 0.5499, 0.7935], ["Hf", 0.315, 0.8986, 0.5176], ["O", 0.7719, 0.508, 0.7834], ["O", 0.8759, 0.5234, 0.6576], ["O", 0.3897, 0.315, 0.4592], ["O", 0.4352, 0.1855, 0.8025], ["O", 0.98, 0.4342, 0.56], ["Hf", 0.6246, 0.3352, 0.8271], ["O", 0.575, 0.4832, 0.8553], ["O", 0.4358, 0.35, 0.5892], ["O", 0.267, 0.7376, 0.4591], ["O", 0.9897, 0.1872, 0.7536], ["Zr", 0.7595, 0.6601, 0.3308], ["O", 0.9251, 0.3025, 0.6814], ["O", 0.4566, 0.1085, 0.3263], ["Zr", 0.9849, 0.0843, 0.8275], ["O", 0.7653, 0.5281, 0.4888], ["O", 0.1954, 0.8095, 0.7236], ["Hf", 0.702, 0.5193, 0.7001], ["Hf", 0.6235, 0.9443, 0.6134], ["O", 0.1362, 0.8966, 0.4749], ["Zr", 0.7686, 0.1775, 0.8817], ["O", 0.7356, 0.8724, 0.5632], ["O", 0.7431, 0.9948, 0.4568], ["O", 0.3699, 0.4058, 0.3569], ["O", 0.3457, 0.502, 0.8879], ["O", 0.6053, 0.2871, 0.4403], ["Zr", 0.2199, 0.1761, 0.5892], ["O", 0.3059, 0.1224, 0.6705], ["O", 0.1521, 0.5794, 0.6834], ["Hf", 0.6479, 0.7658, 0.4771], ["O", 0.6089, 0.7308, 0.8572], ["O", 0.2495, 0.36, 0.7845], ["O", 0.7729, 0.0173, 0.816], ["Hf", 0.9174, 0.0519, 0.5195], ["O", 0.736, 0.2302, 0.7955], ["Hf", 0.9456, 0.7137, 0.4991], ["O", 0.5824, 0.0088, 0.8938], ["O", 0.1918, 0.4658, 0.4378], ["Zr", 0.4792, 0.1364, 0.6305], ["O", 0.4942, 0.4172, 0.7332], ["Zr", 0.1366, 0.3889, 0.7102], ["O", 0.5116, 0.7828, 0.4189], ["Zr", 0.8196, 0.333, 0.615], ["O", 0.9509, 0.7514, 0.5868], ["O", 0.9672, 0.6849, 0.847], ["O", 0.9713, 0.4882, 0.3457], ["O", 0.147, 0.0607, 0.7878], ["Hf", 0.0983, 0.8566, 0.792], ["O", 0.7817, 0.9631, 0.6768], ["O", 0.8909, 0.6996, 0.2645], ["Zr", 0.318, 0.2259, 0.7471], ["O", 0.3242, 0.7016, 0.3361], ["O", 0.2131, 0.8653, 0.3576], ["O", 0.6282, 0.3251, 0.6675], ["O", 0.6678, 0.6687, 0.7554], ["O", 0.1748, 0.7292, 0.5691], ["Hf", 0.7796, 0.1188, 0.7314], ["O", 0.5492, 0.588, 0.5273], ["O", 0.9506, 0.7819, 0.7054], ["Zr", 0.1906, 0.2855, 0.4233], ["Zr", 0.8192, 0.4377, 0.4087], ["O", 0.4901, 0.7487, 0.6349], ["Zr", 0.4568, 0.6186, 0.3573], ["O", 0.5963, 0.6711, 0.2943], ["O", 0.1316, 0.2255, 0.5187], ["Hf", 0.1589, 0.5505, 0.5166], ["O", 0.8661, 0.8407, 0.4775], ["O", 0.8894, 0.9201, 0.3365], ["O", 0.0112, 0.0189, 0.5953], ["O", 0.366, 0.5581, 0.7055], ["Zr", 0.8489, 0.8351, 0.6415], ["O", 0.0062, 0.573, 0.4591], ["O", 0.5562, 0.9319, 0.7437], ["Zr", 0.1348, 0.6586, 0.3808], ["Hf", 0.758, 0.6729, 0.8323], ["O", 0.7121, 0.3192, 0.9012], ["Hf", 0.4452, 0.9113, 0.3695], ["O", 0.2389, 0.1333, 0.3752], ["O", 0.6698, 0.1287, 0.6549], ["O", 0.9356, 0.71, 0.3912], ["O", 0.8051, 0.1447, 0.5525], ["O", 0.8121, 0.2458, 0.4219], ["O", 0.4159, 0.9322, 0.6432], ["O", 0.5243, 0.955, 0.5373], ["O", 0.4551, 0.0166, 0.4436], ["O", 0.6737, 0.4469, 0.3472], ["O", 0.6296, 0.2547, 0.554], ["Hf", 0.0614, 0.6965, 0.6522], ["O", 0.9663, 0.2038, 0.89], ["Zr", 0.3644, 0.759, 0.7068], ["O", 0.2607, 0.909, 0.8444], ["Zr", 0.0806, 0.9368, 0.3934], ["O", 0.2876, 0.5241, 0.569], ["Zr", 0.5586, 0.4025, 0.5134], ["Hf", 0.6532, 0.1346, 0.486], ["O", 0.6341, 0.6406, 0.4083], ["O", 0.0045, 0.0858, 0.4298], ["O", 0.92, 0.8763, 0.835], ["Zr", 0.441, 0.5408, 0.6184], ["O", 0.2149, 0.3024, 0.6574], ["H", 0.3725, 0.0698, 0.3018], ["H", 0.9027, 0.9286, 0.293], ["H", 0.0278, 0.3428, 0.3383], ["H", 0.958, 0.6935, 0.2388], ["H", 0.3361, 0.0059, 0.841], ["H", 0.9637, 0.5966, 0.8414], ["H", 0.2505, 0.4241, 0.8869], ["H", 0.3985, 0.4746, 0.9142]]}, "structure_after_r2scan": {"lattice_angstrom": [[11.0, 0.0, 0.0], [-5.5, 9.526, 0.0], [0.0, 0.0, 22.061]], "sites_fractional": [["Mo", 0.2285, 0.6777, 0.0876], ["S", 0.8961, 0.3441, 0.0165], ["S", 0.8939, 0.3444, 0.158], ["Mo", 0.3943, 0.0101, 0.0879], ["S", 0.062, 0.6782, 0.0164], ["S", 0.0612, 0.6773, 0.1574], ["Mo", 0.2289, 0.1776, 0.0883], ["S", 0.8957, 0.8453, 0.0153], ["S", 0.8938, 0.8463, 0.1566], ["Mo", 0.395, 0.5114, 0.087], ["S", 0.0654, 0.1795, 0.0172], ["S", 0.0613, 0.1772, 0.1587], ["Mo", 0.5615, 0.8447, 0.0862], ["S", 0.2271, 0.5108, 0.0169], ["S", 0.2291, 0.5112, 0.1586], ["Mo", 0.5617, 0.3442, 0.0866], ["S", 0.2285, 0.0115, 0.0168], ["S", 0.2275, 0.0098, 0.1589], ["Mo", 0.728, 0.678, 0.0862], ["S", 0.3942, 0.3435, 0.0165], ["S", 0.3967, 0.3458, 0.1582], ["Mo", 0.8962, 0.0126, 0.0863], ["S", 0.5607, 0.6774, 0.0154], ["S", 0.5622, 0.6788, 0.1567], ["Mo", 0.7277, 0.178, 0.087], ["S", 0.3934, 0.8438, 0.0162], ["S", 0.3963, 0.844, 0.1583], ["Mo", 0.8941, 0.5108, 0.0867], ["S", 0.5587, 0.1754, 0.0169], ["S", 0.5618, 0.1782, 0.1582], ["Mo", 0.0612, 0.8447, 0.0871], ["S", 0.7281, 0.511, 0.0153], ["S", 0.7269, 0.5108, 0.1569], ["Mo", 0.0619, 0.3443, 0.0879], ["S", 0.7301, 0.0127, 0.0159], ["S", 0.7285, 0.0111, 0.1573], ["O", 0.6352, 0.0003, 0.3396], ["O", 0.6672, 0.6287, 0.6335], ["Zr", 0.451, 0.2691, 0.3743], ["O", 0.3193, 0.0686, 0.5562], ["Zr", 0.8264, 0.0826, 0.3756], ["O", 0.0224, 0.2536, 0.3485], ["O", 0.3722, 0.6929, 0.7954], ["Zr", 0.549, 0.8653, 0.8307], ["Zr", 0.4466, 0.5475, 0.7901], ["Hf", 0.3047, 0.8947, 0.5142], ["O", 0.7621, 0.4967, 0.7806], ["O", 0.8675, 0.5169, 0.6545], ["O", 0.3809, 0.3075, 0.4575], ["O", 0.4297, 0.1872, 0.8014], ["O", 0.9742, 0.4303, 0.5578], ["Hf", 0.6209, 0.3282, 0.8281], ["O", 0.5706, 0.4784, 0.8525], ["O", 0.4244, 0.3449, 0.5864], ["O", 0.2595, 0.734, 0.4559], ["O", 0.9827, 0.194, 0.7583], ["Zr", 0.744, 0.651, 0.3304], ["O", 0.9184, 0.2942, 0.6786], ["O", 0.4403, 0.0958, 0.3249], ["Zr", 0.9775, 0.0776, 0.8285], ["O", 0.7573, 0.5214, 0.4878], ["O", 0.1876, 0.8049, 0.7212], ["Hf", 0.6933, 0.5105, 0.6973], ["Hf", 0.6164, 0.9389, 0.6132], ["O", 0.1253, 0.8893, 0.472], ["Zr", 0.7631, 0.1692, 0.8827], ["O", 0.7272, 0.8679, 0.562], ["O", 0.7334, 0.9894, 0.4561], ["O", 0.3589, 0.3943, 0.3555], ["O", 0.3524, 0.5005, 0.8874], ["O", 0.5967, 0.2811, 0.4382], ["Zr", 0.2112, 0.17, 0.5891], ["O", 0.3013, 0.1182, 0.6687], ["O", 0.1413, 0.574, 0.6827], ["Hf", 0.6397, 0.7601, 0.476], ["O", 0.6044, 0.7251, 0.8527], ["O", 0.2474, 0.3577, 0.7844], ["O", 0.767, 0.0123, 0.8159], ["Hf", 0.909, 0.0475, 0.5186], ["O", 0.7267, 0.2223, 0.7958], ["Hf", 0.9365, 0.707, 0.4974], ["O", 0.5791, 0.001, 0.8962], ["O", 0.1943, 0.4647, 0.4362], ["Zr", 0.472, 0.1283, 0.6282], ["O", 0.4825, 0.4165, 0.7247], ["Zr", 0.1276, 0.384, 0.7101], ["O", 0.502, 0.7761, 0.4187], ["Zr", 0.8123, 0.3259, 0.6129], ["O", 0.9441, 0.7466, 0.5849], ["O", 0.9618, 0.6773, 0.8406], ["O", 0.9621, 0.4814, 0.344], ["O", 0.1358, 0.0568, 0.7827], ["Hf", 0.0919, 0.8544, 0.7887], ["O", 0.7771, 0.9599, 0.6759], ["O", 0.8796, 0.6927, 0.2646], ["Zr", 0.3114, 0.2239, 0.7449], ["O", 0.3153, 0.6964, 0.3346], ["O", 0.1961, 0.8568, 0.3543], ["O", 0.6187, 0.3167, 0.6653], ["O", 0.6625, 0.6623, 0.7518], ["O", 0.1695, 0.7244, 0.5666], ["Hf", 0.7735, 0.1146, 0.7309], ["O", 0.5405, 0.5836, 0.5265], ["O", 0.9417, 0.7745, 0.7035], ["Zr", 0.1821, 0.2781, 0.4225], ["Zr", 0.8103, 0.4328, 0.4069], ["O", 0.4854, 0.744, 0.6349], ["Zr", 0.4398, 0.6064, 0.3591], ["O", 0.5796, 0.6602, 0.2957], ["O", 0.1233, 0.2197, 0.5175], ["Hf", 0.1539, 0.5467, 0.5152], ["O", 0.8561, 0.8336, 0.4759], ["O", 0.8763, 0.913, 0.3356], ["O", 0.0022, 0.0123, 0.5934], ["O", 0.3533, 0.5533, 0.7039], ["Zr", 0.8406, 0.8286, 0.6398], ["O", 0.9995, 0.5676, 0.4569], ["O", 0.5508, 0.9275, 0.7438], ["Zr", 0.1248, 0.6533, 0.3784], ["Hf", 0.753, 0.6668, 0.8283], ["O", 0.7095, 0.3132, 0.9024], ["Hf", 0.437, 0.9037, 0.3681], ["O", 0.2272, 0.1244, 0.3749], ["O", 0.663, 0.1234, 0.6543], ["O", 0.9198, 0.6995, 0.3908], ["O", 0.798, 0.1414, 0.5512], ["O", 0.8054, 0.2419, 0.4213], ["O", 0.409, 0.9258, 0.6451], ["O", 0.5142, 0.9567, 0.539], ["O", 0.4476, 0.011, 0.442], ["O", 0.663, 0.4391, 0.3449], ["O", 0.6217, 0.2507, 0.5519], ["Hf", 0.0535, 0.6901, 0.6501], ["O", 0.9562, 0.1882, 0.8944], ["Zr", 0.3559, 0.7552, 0.7062], ["O", 0.2557, 0.9107, 0.8409], ["Zr", 0.0666, 0.9294, 0.3911], ["O", 0.2797, 0.5196, 0.5696], ["Zr", 0.5495, 0.3988, 0.5115], ["Hf", 0.6443, 0.1302, 0.4847], ["O", 0.6203, 0.6285, 0.4087], ["O", 0.9933, 0.079, 0.4288], ["O", 0.9148, 0.8702, 0.8337], ["Zr", 0.4351, 0.5363, 0.6185], ["O", 0.2012, 0.2898, 0.6588], ["H", 0.3473, 0.0496, 0.3069], ["H", 0.8882, 0.9193, 0.2919], ["H", 0.0197, 0.3388, 0.3384], ["H", 0.9568, 0.6835, 0.2498], ["H", 0.3307, 0.0081, 0.8376], ["H", 0.9548, 0.5885, 0.8309], ["H", 0.26, 0.4177, 0.8882], ["H", 0.4174, 0.4751, 0.9057]]}, "definitions": "The barrier for holes is the channel's valence edge less the insulator's, and that for electrons is the insulator's conduction edge less the channel's. By our own rule, the glass's valence edge passes over one filled level for every 20 anions, which in oxides usually puts it 0.2 to 0.7 eV under the highest, and with nitrogen can put it further. Its conduction edge passes over up to as many empty levels that are spread over fewer than ten atoms.", "run_times": ["r²SCAN and HSE06 on the channel in our DFT code, 2 runs (3 to 12 atoms): 8 to 30 s each on 16 vCPUs (AMD EPYC, Intel Xeon).", "melt, quench and vibrations of the glass with PET-MAD, 6 runs (99 atoms): 1,718 to 1,877 s each on 4 vCPUs (AMD EPYC).", "r²SCAN relaxation of the glass in our DFT code, 6 runs (99 atoms): 141 to 843 s each on 16 vCPUs (AMD EPYC, Intel Xeon).", "levels of the glass in our DFT code, once with HSE06 and twice with dielectric-dependent PBE0, 6 runs (99 atoms): 269 to 452 s each on 16 vCPUs (AMD EPYC).", "melt and quench of the film with PET-MAD, 16 runs (117 atoms): 1,356 to 2,166 s each on 4 vCPUs (AMD EPYC).", "relaxation of the sheet on the film with PET-MAD and D3, 16 runs (153 atoms): 486 to 615 s each on 4 vCPUs (AMD EPYC).", "r²SCAN+rVV10 relaxation of the stack in our DFT code, 16 runs (153 atoms): 66 to 171 s each on 16 vCPUs (AMD EPYC, Intel Xeon)."]}